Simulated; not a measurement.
{"formula": "Al2PuCl8", "space_group": "C2/c", "property": "magnetic ground state among collinear orders", "method": {"name": "r²SCAN+rVV10", "program": "dft", "known_error": "On compounds of Ce, Yb and the actinides in our tests, it told rightly whether a magnet has a net moment or is an antiferromagnet in 29 of 41, and gave moments to 30 of 43 that have no magnetic order."}, "notes": ["The moments are spins alone, and a site's is that within a sphere whose radius is about 0.4 of its atom's shortest bond.", "The values with spin–orbit coupling rest on a further run, with no atom moved and the spins started along c. All the others leave it out. A small change in an actinide's spin doesn't show that the coupling matters little.", "A partly filled 5f shell has several states in r²SCAN, and a calculation can end in one that is up to 0.1 eV per atom above the lowest, with another gap and another ranking of the magnetic orders.", "The moments on plutonium are the spins alone, without the orbital moment, which opposes the spin and is usually as large or larger. The real moments on plutonium, and their order, may be quite different, or they may vanish. With five 5f electrons plutonium's real moment is about 1 μB at most, and with six it is zero, so a larger spin here doesn't mean a larger real moment.", "r²SCAN puts the filled 5f levels of plutonium too high and the empty ones too low, so the real gap may be much wider than r²SCAN's, as it was by 1.5 to 2 eV in our tests of three dioxides.", "The ground state's two gaps alone don't show whether spin–orbit coupling has inverted the bands.", "With spin–orbit coupling a gap in r²SCAN+rVV10 is usually too narrow, unless the bands are inverted, so it needn't be nearer the real one than the gap without."], "caution": "Some of these results are doubtful; see the notes after them.", "values": {"magnetic_order": "ferromagnetic", "kind_of_order_is_decided_in_this_method": false, "net_moment_μB_per_formula_unit": 6.0, "magnetisation_T": 0.23, "site_moments_μB": {"Pu": 5.48}, "with_spin_orbit": {"sizes_of_spin_moments_μB": {"Pu": 5.31}, "net_spin_moment_μB_per_formula_unit": 5.87}, "without_it_on_the_same_k_points": {"sizes_of_spin_moments_μB": {"Pu": 5.48}, "net_spin_moment_μB_per_formula_unit": 6.0}, "list_of_orders": [{"order": "spins opposed in none of the Pu–Pu pairs at 5.27 Å and half at 7.37 Å", "energy_meV_per_magnetic_atom": 0.0}, {"order": "parallel spins", "energy_meV_per_magnetic_atom": 0}, {"order": "spins opposed in half of the Pu–Pu pairs at 5.27 Å and all at 7.37 Å", "energy_meV_per_magnetic_atom": 0.4}, {"order": "spins opposed in half of the Pu–Pu pairs at 5.27 Å and none at 7.37 Å", "energy_meV_per_magnetic_atom": 1.0}, {"order": "spins opposed in all of the Pu–Pu pairs at 5.27 Å and half at 7.37 Å", "energy_meV_per_magnetic_atom": 2.2}]}, "structure": {"cell": {"a": 16.096, "b": 9.225, "c": 10.463, "beta": 129.39}, "sites": [["Al", "8f", 0.0965, 0.2667, 0.055], ["Pu", "4e", 0, 0.0364, 0.25], ["Cl", "8f", 0.0649, 0.1705, 0.6005], ["Cl", "8f", 0.1074, 0.4747, -0.012], ["Cl", "8f", 0.1467, 0.2535, 0.3011], ["Cl", "8f", 0.1882, 0.1095, 1.0363]], "relaxed_in": "r²SCAN+rVV10", "starting_structure": "a calculated one from the Alexandria database"}, "ground_state": {"method": "r²SCAN+rVV10", "program": "dft", "energy_above_hull_meV_per_atom": 82}, "notes_on_the_results": {"notes": ["By their coarse meshes of k-points, the list's energies can be several meV off.", "The magnetic order is undecided, since the lowest states are too close to rank with confidence. One of them has opposed spins and no net moment, and the values are for another.", "This is the lowest state found from 14 collinear starts. The list's distances and energies, per Pu, are from rougher runs with fewer k-points, on the structure relaxed from parallel spins. With the full k-points, and relaxed only where that promised a gain, the best other state lies 0.1 meV per Pu higher. The list leaves out further states, from +1.0 up."]}}